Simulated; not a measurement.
{"formula": "ScNi2Al4", "space_group": "Pnma", "property": "orbital make-up of the electronic states", "method": {"name": "r²SCAN, with Löwdin's projections of the states", "program": "our DFT code", "known_error": "In our tests on 61 crystals, our DFT code and VASP agreed within 0.05 eV on a centre and 1 point on a share nine times in ten, but another choice of orbitals often changes a share by 10 to 60% of itself, and typically moves a centre by 0.1 eV, or by 0.3 for an early metal's d and 0.7 for a metal's p."}, "notes": ["Our DFT code projects the states on free atoms' orbitals, made orthogonal by Löwdin's method, and our own script averages over energy, so counts and shares are approximate.", "A shell's centre is the mean energy of the middle 80% of its filled states, over all its element's atoms, and its marks are the means around their 10% and 90% points. Its count includes its share of the bonds, so a formally empty shell has one too.", "Energies are from the Fermi level, and states are counted down to −12 eV, or −17 for Sc 3d and Al 3p. A shell may have gaps between its marks, so its centre is a mean and needn't be a level. Weight in a distant band can pull a mark far out, and the centre too.", "Densities of states are of both spins, and are converged to about 5%, except beside narrow peaks and in dips. Those at the Fermi level are averaged over about 0.1 eV, so beside a steep edge they take in its tail.", "The rest of the states lies in shells that aren't named, such as most elements' outer s, or in no orbital, as between the atoms. Most metals' empty p shells aren't projected on, so their neighbours' counts and shares take in part of that weight.", "The d shell of Sc is wide enough to take in part of the neighbours' states, so its weight in the filled states and at the Fermi level can be too high."], "structure": {"cell": {"a": 16.457, "b": 4.019, "c": 6.251}, "sites": [["Sc", "4c", 0.1404, 0.25, 0.0215], ["Ni", "4c", 0.2165, 0.25, 0.5334], ["Ni", "4c", 0.4589, 0.25, 0.7416], ["Al", "4c", 0.0716, 0.25, 0.5017], ["Al", "4c", 0.3039, 0.25, 0.2349], ["Al", "4c", 0.3127, 0.25, 0.8238], ["Al", "4c", 0.4687, 0.25, 0.3481]], "relaxed_in": "r²SCAN", "starting_structure": "a calculated one from the Alexandria database"}, "values": {"filled_shells": {"Sc 3d": {"electrons_per_atom": 2.0, "centre_eV": -2.0, "lower_mark_eV": -5.4, "upper_mark_eV": -0.3}, "Ni 3d": {"electrons_per_atom": 8.9, "centre_eV": -2.29, "lower_mark_eV": -3.5, "upper_mark_eV": -1.2}, "Al 3p": {"electrons_per_atom": 2.3, "centre_eV": -3.53, "lower_mark_eV": -7.4, "upper_mark_eV": -0.7}}, "states_at_the_fermi_level_per_eV_per_atom": 0.39, "mean_states_per_eV_per_atom_in_ranges_from_the_fermi_level": {"−1.5 to 0 eV": 0.58, "−0.3 to 0 eV": 0.4, "0 to 0.3 eV": 0.41, "0 to 1.5 eV": 0.29}, "shares_at_the_fermi_level_percent": {"Al 3p": 39, "Sc 3d": 25, "Ni 3d": 22, "the rest": 14}, "states_at_the_fermi_level_per_eV_per_atom_of_its_element": {"Sc 3d": 0.69, "Ni 3d": 0.3, "Al 3p": 0.26}}, "ground_state": {"method": "r²SCAN", "program": "our DFT code", "energy_above_hull_meV_per_atom": 54, "magnetic_order": "none"}, "notes_on_the_results": {"notes": ["Within 1.5 eV of the Fermi level the density of states, per eV and atom and averaged over about 0.1 eV, is highest (0.74) at −1.35 eV. Within 1.5 eV of the Fermi level it is lowest (0.13) at +1.30 eV."]}, "run_times": {"this_property": ["Our DFT code, r²SCAN single point with density of states (28 atoms, 162 k-points, 704-point k-mesh for the density of states): 66 s on 16 vCPUs (AMD EPYC)."]}}